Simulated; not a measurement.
{"formula": "GaSb", "space_group": "P6_3mc", "property": "surface energy and band edges", "of": {"face": "(1 0 -1 0)", "termination": "GaSb, with GaSb at 1.24 Å beneath it as cut"}, "method": {"name": "r²SCAN+rVV10 on a slab, with HSE06 for the band edges that are marked so", "program": "dft", "known_error": "In our tests on ten faces, ionisation energies were on average 0.4 eV off in HSE06 and 0.8 in r²SCAN, and up to 1.1 and 1.7 too low (MgO), and seven faces' affinities 0.3 and 0.4 eV off on average, and up to 0.9 and 1.2; the surface energy is untested."}, "notes": ["The cut breaks 6.6 Ga–Sb (2.64 Å) bonds per nm², for the two new faces together.", "The slab is bare and stoichiometric. A learned potential (PET-OMat) chose its cut and starting positions, from which r²SCAN+rVV10 relaxed it, with its middle held. A reconstruction may have been missed.", "The remaining notes are on the crystal's structure and ground state.", "The ground state's two gaps alone don't show whether spin–orbit coupling has inverted the bands.", "With spin–orbit coupling a gap in r²SCAN+rVV10 is usually too narrow, unless the bands are inverted, so it needn't be nearer the real one than the gap without."], "caution": "Some of these results are doubtful; see the notes after them.", "values": {"surface_energy_J_per_m2": 0.59, "ionisation_energy_eV": 4.54, "electron_affinity_eV": 4.11, "ionisation_energy_hse06_eV": 4.67, "electron_affinity_hse06_eV": 3.93, "gap_at_face_eV": 0.42, "tensile_surface_stress_averaged_over_directions_N_per_m": 0.4, "outer_atoms_move_out_from_slab_middle_A": {"Ga": -0.57, "Sb": 0.28}}, "measured": ["Measured on GaSb (F-43m): electron affinity 4.06 eV (approximate value).", "Measured on GaSb (F-43m): electron affinity 4.03 eV.", "Measured on GaSb (zinc blende, F-43m): electron affinity 4.06 eV.", "Measured on GaSb (F-43m): ionisation energy 4.71 eV (photothreshold).", "Measured on GaSb (F-43m): ionisation energy 4.76 eV.", "Measured on GaSb (F-43m): ionisation energy 4.91 eV."], "structure": {"cell": {"a": 4.301, "c": 7.094}, "sites": [["Ga", "2b", "1/3", "2/3", 0], ["Sb", "2b", "1/3", "2/3", 0.3737]], "relaxed_in": "r²SCAN+rVV10", "starting_structure": "a calculated one from the Materials Project", "slab": {"atoms": 24, "thickness_A": 22.3, "surface_cell": {"a": 4.3, "b": 7.09, "gamma": 90.0}}}, "ground_state": {"method": "r²SCAN+rVV10", "program": "dft", "energy_above_hull_meV_per_atom": 12, "magnetic_order": "none"}, "notes_on_the_results": {"notes": ["The values leave out spin–orbit coupling, which takes the crystal's gap from 0.42 to 0.19 eV, and can move both band edges. If it inverts the bands, the real face may have states that cross the gap.", "The remaining notes are on the crystal's structure and ground state.", "The crystal lies 12 meV per atom above another structure of this formula, one from the Materials Project in space group F-43m.", "In r²SCAN+rVV10, a gap as narrow as this crystal's is often half the real one, or less."]}, "run_times": {"this_property": ["The learned potential PET-OMat, first guess at the structure, which DFT may not use (4 atoms): 12 s on 4 vCPUs (AMD EPYC).", "The learned potential PET-OMat, screening and relaxations of candidate slabs, 3 runs (at most 128 atoms): from 29 s (1 face) to 1.7 min (12 faces) on 16 vCPUs, summing to 3.0 min.", "r²SCAN+rVV10 relaxation in a fixed cell, 6 runs (cell with vacuum, 4 steps): from 9 s (16 atoms, 24 k-points) to 75 s (48 atoms, 8 k-points) on 16 vCPUs, summing to 3.2 min.", "r²SCAN+rVV10 single point, 6 runs: from 12 s (4 atoms, 256 k-points) to 42 s (28 atoms, 9 k-points, cell with vacuum) on 4 vCPUs (Intel Xeon), summing to 2.5 min.", "r²SCAN+rVV10 single point, 6 runs (cell with vacuum): from 9 s (32 atoms, 6 k-points) to 59 s (48 atoms, 12 k-points) on 16 vCPUs, summing to 3.2 min.", "r²SCAN+rVV10 single point with band energies, 3 runs (cell with vacuum): from 23 s (24 atoms, 28 k-points, bands at 26 k-points) to 88 s (40 atoms, 16 k-points, bands at 16 k-points) on 16 vCPUs, summing to 2.7 min.", "r²SCAN+rVV10 single point with band energies (4 atoms, 196 k-points, bands at 1 k-point): 6 s on 4 vCPUs (Intel Xeon).", "HSE06 single point with band energies (4 atoms, 196 k-points, bands at 3 k-points): 17 s on 16 vCPUs (AMD EPYC).", "HSE06 single point, 3 runs (cell with vacuum): from 44 s (16 atoms, 12 k-points) to 3.1 min (32 atoms, 6 k-points) on 16 vCPUs (Intel Xeon), summing to 6.0 min.", "Together these used 5.1 vCPU-hours.", "These runs were for 3 cuts of its faces together."]}}